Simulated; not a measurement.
{"material": "amorphous SiO₂/largely crystalline HfO₂ with an oxide layer of 75% Ba and 25% Dy", "family": "dipole layers between amorphous silica and largely crystalline hafnia", "design": {"dopant": "Ba", "codopant": "Dy", "share": 25}, "added_cations_1e14_per_cm2": {"Ba": 5.44, "Dy": 1.81}, "method": "Learned potentials made this structure. NEP89 quenched the two films, and PET-MAD relaxed them, and then, with every mass set to 25 u, melted the middle of the stack at 5000 K, held it at 3200 K for 4.5 ps, cooled it to 1400 K in 9 ps and then to 100 K, and relaxed it. r²SCAN in our DFT code at 500 eV (PAW, Γ point, dipole correction) then relaxed it for up to 12 steps, towards 0.12 eV/Å. Atoms tagged 0 stayed where the potentials put them, and those tagged 2 moved as one body. The undoped stacks' and crystalline oxides' values were calculated beforehand in our DFT code, with the same PAW files. A threshold shift is the vacuum step of a blank, which is the same stack with a layer of HfO₂, less this stack's. The learned potential is poor for open 4f shells, so it melted Y in place of Dy, and only the DFT relaxation tells the two apart. There Dy is trivalent, with its 4f electrons held in the core, so their levels are left out of the gap.", "check_against_measurements": "This method missed its check: for six elements, differences between mean shifts were 0.32 V off, where 0.25 was allowed and predicting no change gives 0.44. That supports a large change's direction, and not its size. The other quantities are unchecked. No measured shift was compared for Ba. Measured with Dy alone, in other stacks: about −0.25 V from a 1 nm cap, of which an unknown share reached the interface (Van Elshocht et al., Journal of Vacuum Science and Technology B 27, 209, 2009).", "limits": "There is no silicon channel, gate metal or fixed charge, and the layer was put at the interface by hand. The potentials have no explicit long-range electrostatics. PET-MAD's energies favour large dipoles more than r²SCAN's do, so it probably exaggerates differences between layers. The slab's free faces can set its gap. The melt's height is fixed by an assumed volume for each oxide, which the added thickness mostly repeats.", "note": "This is one small glass. Its step scatters from glass to glass by 0.6 to 1.2 V, depending on the layer, so only the mean of many is a prediction. A state's shares are as our DFT code divides it among the atoms, and another division would give other shares.", "caution": "Some of these results are doubtful; see the notes after them.", "zero_of_the_shifts": "The blank only adds HfO₂ to HfO₂, which should shift nothing, yet its vacuum step lies 0.26 ± 0.05 V from that of the stack with no layer, for an unknown cause. So the zero of these shifts is unsure by about that much, and those from the blank were mostly more negative than the measured ones.", "threshold_shift_of_all_cells_V": {"mean": -1.202, "standard_error": 0.08, "cells": 128, "mean_from_the_stack_with_no_layer": -0.937}, "r2SCAN": {"vacuum_step_hafnia_less_silica_eV": 0.371, "slab_gap_eV": 3.331, "highest_filled_state_shares": {"O": 0.94, "Si": 0.05, "Hf": 0.0, "Ba": 0.01, "Dy": 0.0}, "lowest_empty_state_shares": {"O": 0.67, "Si": 0.31, "Hf": 0.0, "Ba": 0.03, "Dy": 0.0}, "threshold_shift_V": -2.374, "largest_force_left_eV_per_angstrom": 0.091, "dopants": {"Ba": {"effective_coordination_number": 6.15, "oxygen_bond_angstrom": 2.75, "share_of_its_oxygens_on_Si": 0.81, "share_of_its_oxygens_on_Hf": 0.29}, "Dy": {"effective_coordination_number": 5.75, "oxygen_bond_angstrom": 2.284, "share_of_its_oxygens_on_Si": 0.5, "share_of_its_oxygens_on_Hf": 0.58}}, "Si_O_Si_bridges": 40, "oxygens_on_one_Si": 16, "O_O_bonds": 0}, "structure_from_the_learned_potentials": {"cell_angstrom": [10.5, 10.5, 30.0], "elements": "O O Si O Si Si Si O O O O Si O O O O O O O Si O Si O Si O Si Si O O Si O Si O O O O O Si O O Si O Si Si O O Si O O O O Si Si O O O Si O Si O O O O O O O O Si O Si Si O Hf O O Hf O Hf O O Hf O Hf O O O O O Hf Hf O O Hf O O O O Hf O O Hf O O O O O O O Hf Hf O O O O Hf O Hf O Hf Hf O O Hf Hf Hf O O Hf O O Hf O Hf O O O O Hf O Hf O O O O Ba O O Ba O Ba O Ba O Ba O Ba O O Dy O Dy", "tags": "01110001101101101001010101101101101111000100010111111011000110001001110122111111122221211221121121211211112212212122222112221121222221112211212111111111111111111", "positions_angstrom": [[1.367, 3.552, 9.13], [0.701, 4.94, 11.217], [7.143, 4.511, 9.52], [8.955, 6.106, 15.251], [2.68, 0.043, 7.335], [1.785, 3.06, 7.634], [7.221, 2.867, 6.019], [4.565, 8.508, 13.424], [9.707, 1.112, 10.129], [1.906, 1.447, 7.567], [6.026, 9.637, 11.458], [5.041, 8.39, 11.941], [5.672, 4.278, 8.722], [1.165, 5.716, 15.569], [5.995, 7.14, 11.55], [3.459, 10.0, 8.681], [2.848, 0.714, 12.979], [0.466, 3.497, 6.709], [2.461, 7.602, 8.66], [8.304, 9.328, 14.755], [6.526, 1.433, 5.618], [1.351, 4.218, 14.981], [8.234, 2.994, 7.371], [7.39, 10.04, 10.684], [9.153, 5.465, 6.641], [7.639, 6.628, 14.511], [9.653, 2.644, 13.774], [6.089, 9.77, 6.852], [7.29, 1.146, 10.943], [6.142, 5.679, 12.193], [8.081, 5.749, 8.959], [10.216, 10.117, 10.573], [3.17, 3.875, 11.332], [5.876, 3.805, 6.232], [10.475, 9.371, 19.066], [8.826, 9.361, 11.062], [6.513, 4.711, 10.989], [1.571, 3.712, 10.786], [10.291, 7.312, 7.954], [7.688, 7.738, 7.429], [4.943, 3.433, 7.542], [7.98, 0.173, 14.018], [8.811, 6.591, 7.762], [9.366, 3.856, 6.489], [3.839, 0.305, 6.187], [3.819, 8.483, 10.819], [5.399, 0.698, 6.584], [4.735, 5.344, 12.916], [1.306, 2.209, 11.418], [7.368, 5.584, 13.255], [2.705, 4.33, 14.002], [1.358, 1.016, 12.579], [8.603, 2.123, 10.824], [5.242, 8.067, 8.642], [8.182, 3.305, 9.825], [9.755, 8.98, 15.453], [3.756, 8.474, 9.213], [8.5, 3.417, 5.099], [6.584, 8.789, 8.019], [4.787, 2.728, 13.15], [0.134, 3.98, 13.893], [1.533, 9.385, 7.038], [3.312, 3.668, 7.332], [7.314, 9.8, 9.068], [8.737, 2.653, 15.068], [0.505, 9.265, 9.431], [5.182, 1.82, 7.774], [2.879, 9.168, 17.391], [8.984, 2.697, 12.276], [3.83, 3.958, 12.878], [1.046, 8.33, 8.217], [0.704, 10.187, 11.833], [8.427, 9.683, 23.366], [4.929, 0.619, 24.894], [8.006, 6.682, 17.813], [1.422, 0.2, 19.573], [1.454, 9.427, 21.218], [4.671, 5.155, 19.06], [8.445, 9.391, 21.272], [4.878, 9.411, 21.189], [10.13, 2.693, 20.629], [10.174, 5.551, 23.085], [1.422, 4.432, 23.37], [3.177, 0.295, 23.082], [3.175, 5.542, 23.076], [1.374, 6.934, 21.088], [10.177, 0.3, 23.074], [3.199, 9.19, 19.079], [1.338, 5.468, 19.729], [6.676, 7.018, 24.467], [1.424, 0.617, 24.895], [2.786, 3.918, 19.174], [6.456, 7.868, 17.282], [1.422, 3.059, 24.845], [6.414, 9.12, 18.939], [10.136, 4.238, 19.243], [4.921, 3.061, 24.849], [8.547, 5.51, 19.448], [3.174, 3.017, 22.888], [5.678, 1.475, 20.293], [3.016, 2.782, 20.854], [8.424, 5.871, 24.901], [7.987, 8.023, 13.751], [1.425, 4.154, 21.279], [10.354, 6.701, 19.004], [8.391, 1.831, 20.496], [10.175, 8.274, 22.888], [6.675, 8.272, 22.884], [6.695, 8.308, 20.818], [10.176, 7.021, 24.473], [4.926, 5.869, 24.89], [0.255, 1.677, 18.924], [10.177, 3.024, 22.887], [8.471, 4.307, 21.249], [3.177, 7.016, 24.463], [3.176, 8.268, 22.88], [10.177, 1.767, 24.468], [6.677, 0.3, 23.077], [6.677, 1.765, 24.472], [4.992, 0.165, 19.063], [1.35, 1.597, 21.157], [8.427, 0.618, 24.894], [1.426, 9.682, 23.366], [3.176, 1.766, 24.473], [10.163, 8.237, 20.66], [3.037, 6.425, 19.289], [8.425, 8.313, 24.84], [3.318, 7.89, 20.751], [4.925, 8.31, 24.838], [8.428, 3.059, 24.842], [4.925, 4.428, 23.37], [6.677, 5.547, 23.078], [8.426, 4.434, 23.372], [3.245, 1.303, 19.47], [5.035, 1.174, 17.389], [5.166, 6.887, 20.602], [1.428, 8.311, 24.839], [4.927, 9.682, 23.366], [4.801, 4.009, 21.071], [6.823, 2.99, 20.774], [1.428, 5.87, 24.896], [0.285, 1.423, 13.76], [6.671, 3.02, 22.891], [8.318, 7.002, 20.681], [6.952, 4.048, 16.363], [1.564, 3.047, 16.053], [5.129, 6.551, 17.769], [5.286, 0.259, 14.716], [2.16, 0.15, 17.338], [10.311, 6.439, 12.821], [6.796, 4.379, 19.168], [10.157, 0.908, 16.533], [1.89, 8.026, 16.876], [4.345, 1.386, 11.015], [4.594, 4.054, 17.344], [3.694, 6.71, 15.342], [6.351, 6.625, 15.461], [7.223, 9.207, 16.002], [3.169, 2.441, 17.456], [4.365, 9.02, 16.735], [10.299, 7.236, 16.722]]}, "structure_after_r2SCAN": {"cell_angstrom": [10.5, 10.5, 30.0], "elements": "O O Si O Si Si Si O O O O Si O O O O O O O Si O Si O Si O Si Si O O Si O Si O O O O O Si O O Si O Si Si O O Si O O O O Si Si O O O Si O Si O O O O O O O O Si O Si Si O Hf O O Hf O Hf O O Hf O Hf O O O O O Hf Hf O O Hf O O O O Hf O O Hf O O O O O O O Hf Hf O O O O Hf O Hf O Hf Hf O O Hf Hf Hf O O Hf O O Hf O Hf O O O O Hf O Hf O O O O Ba O O Ba O Ba O Ba O Ba O Ba O O Dy O Dy", "tags": "01110001101101101001010101101101101111000100010111111011000110001001110122111111122221211221121121211211112212212122222112221121222221112211212111111111111111111", "positions_angstrom": [[1.367, 3.552, 9.13], [0.734, 5.034, 11.165], [7.14, 4.527, 9.522], [9.086, 6.295, 15.063], [2.68, 0.043, 7.335], [1.785, 3.06, 7.634], [7.221, 2.867, 6.019], [4.609, 8.568, 13.383], [9.743, 1.163, 10.082], [1.906, 1.447, 7.567], [5.997, 9.724, 11.4], [5.071, 8.445, 11.901], [5.672, 4.278, 8.722], [1.233, 5.97, 15.346], [6.06, 7.226, 11.475], [3.459, 10.0, 8.681], [2.903, 0.754, 12.92], [0.466, 3.497, 6.709], [2.461, 7.602, 8.66], [8.434, 9.53, 14.378], [6.526, 1.433, 5.618], [1.355, 4.435, 14.83], [8.234, 2.994, 7.371], [7.408, 10.089, 10.687], [9.153, 5.465, 6.641], [7.755, 6.792, 14.346], [9.697, 2.742, 13.696], [6.089, 9.77, 6.852], [7.303, 1.206, 10.852], [6.185, 5.773, 12.145], [8.081, 5.749, 8.959], [10.232, 10.17, 10.547], [3.213, 4.004, 11.213], [5.876, 3.805, 6.232], [10.643, 9.845, 18.825], [8.854, 9.4, 11.004], [6.503, 4.75, 10.973], [1.598, 3.798, 10.759], [10.291, 7.312, 7.954], [7.688, 7.738, 7.429], [4.943, 3.433, 7.542], [8.121, 0.262, 13.454], [8.811, 6.591, 7.762], [9.366, 3.856, 6.489], [3.839, 0.305, 6.187], [3.81, 8.468, 10.814], [5.399, 0.698, 6.584], [4.756, 5.482, 12.843], [1.389, 2.293, 11.394], [7.404, 5.656, 13.197], [2.681, 4.487, 13.823], [1.413, 1.096, 12.543], [8.63, 2.161, 10.783], [5.242, 8.067, 8.642], [8.194, 3.344, 9.794], [9.875, 9.185, 15.106], [3.756, 8.474, 9.213], [8.5, 3.417, 5.099], [6.584, 8.789, 8.019], [4.784, 2.868, 13.043], [0.1, 4.131, 13.814], [1.533, 9.385, 7.038], [3.312, 3.668, 7.332], [7.314, 9.8, 9.068], [8.759, 2.681, 14.974], [0.505, 9.265, 9.431], [5.182, 1.82, 7.774], [3.022, 9.504, 17.161], [9.04, 2.779, 12.198], [3.844, 4.112, 12.763], [1.046, 8.33, 8.217], [0.732, 10.278, 11.795], [8.608, 10.117, 23.106], [5.11, 1.052, 24.633], [8.241, 7.142, 17.545], [1.644, 0.606, 19.365], [1.63, 9.842, 20.974], [4.844, 5.514, 18.835], [8.621, 9.817, 21.003], [5.059, 9.858, 20.905], [10.355, 3.134, 20.368], [10.356, 5.985, 22.824], [1.604, 4.866, 23.11], [3.358, 0.729, 22.821], [3.356, 5.976, 22.815], [1.561, 7.356, 20.839], [10.358, 0.734, 22.813], [3.348, 9.558, 18.836], [1.518, 5.912, 19.483], [6.858, 7.452, 24.206], [1.606, 1.051, 24.634], [2.949, 4.311, 18.931], [6.649, 8.244, 17.017], [1.603, 3.493, 24.584], [6.609, 9.516, 18.649], [10.317, 4.679, 18.966], [5.103, 3.494, 24.588], [8.722, 5.934, 19.188], [3.356, 3.45, 22.628], [6.035, 1.87, 19.835], [3.173, 3.201, 20.612], [8.605, 6.305, 24.64], [8.097, 8.133, 13.498], [1.593, 4.582, 21.017], [10.526, 7.15, 18.78], [8.636, 2.263, 20.258], [10.356, 8.708, 22.627], [6.857, 8.706, 22.623], [6.871, 8.741, 20.561], [10.358, 7.455, 24.212], [5.107, 6.303, 24.629], [0.552, 2.132, 18.677], [10.358, 3.458, 22.626], [8.651, 4.748, 20.975], [3.358, 7.45, 24.203], [3.357, 8.702, 22.619], [10.359, 2.201, 24.208], [6.859, 0.733, 22.816], [6.858, 2.199, 24.211], [5.188, 0.554, 18.748], [1.546, 2.004, 20.94], [8.608, 1.051, 24.634], [1.607, 10.116, 23.105], [3.358, 2.199, 24.212], [10.325, 8.675, 20.406], [3.241, 6.816, 19.055], [8.607, 8.746, 24.579], [3.516, 8.292, 20.518], [5.106, 8.744, 24.577], [8.609, 3.493, 24.581], [5.107, 4.861, 23.109], [6.858, 5.981, 22.818], [8.608, 4.868, 23.111], [3.487, 1.697, 19.263], [5.171, 1.568, 17.06], [5.345, 7.304, 20.412], [1.609, 8.745, 24.578], [5.108, 10.115, 23.105], [4.997, 4.368, 20.789], [7.043, 3.398, 20.518], [1.609, 6.304, 24.635], [0.368, 1.559, 13.714], [6.852, 3.454, 22.63], [8.476, 7.431, 20.409], [7.039, 4.185, 16.191], [1.589, 3.313, 15.932], [5.379, 6.945, 17.638], [5.356, 0.474, 14.512], [2.354, 0.508, 17.101], [10.515, 6.695, 12.749], [6.98, 4.772, 18.892], [10.264, 1.046, 16.475], [2.006, 8.377, 16.65], [4.361, 1.48, 10.954], [4.666, 4.492, 17.059], [3.834, 6.842, 15.338], [6.49, 6.895, 15.308], [7.371, 9.562, 15.649], [3.272, 2.809, 17.243], [4.512, 9.327, 16.517], [10.419, 7.51, 16.472]]}, "notes_on_the_results": {"known_limit": "Where our DFT code holds a lanthanide's 4f shell in the core, it uses pslibrary's PAW files with an added f projector. That projector was set by agreement with VASP, so a repeat in VASP isn't wholly independent. "}, "run_times": ["melt and quench of 2 cells with the learned potential PET-MAD, 64 runs (161 atoms): 2,192 to 5,043 s each on 4 vCPUs (AMD EPYC, Intel Xeon).", "r²SCAN relaxation in our DFT code, 128 runs (161 atoms): 113 to 1,314 s each on 16 vCPUs (AMD EPYC, Intel Xeon).", "HSE06 single point in our DFT code, 4 runs (161 atoms): 537 to 1,134 s each on 16 vCPUs (AMD EPYC, Intel Xeon)."]}